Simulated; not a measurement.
{"series": "Defects between the atoms in 3C-SiC, at a charge of 0, as scatterers of heat", "what_changes": "the guest", "about": "These values are gathered from the members' own records, and the series may have further members that aren't given here. A pair of members is compared in the methods that have both. The methods disagree on it if two put it in opposite orders, each by more than any stated margin, and it's otherwise too close to tell if one is within that margin. Signs are counted likewise. A percentage is null where the mean size is within the margin. Agreement between methods doesn't show that they're right.", "quantities": [{"quantity": "the thermal resistivity that 1e20 defects per cm³ add at 300 K, in m K/kW", "methods_and_checks": ["Each value is from VASP's force constants in that method, our T-matrix for one defect, and phono3py's Boltzmann equation, with our own sum over the three lowest branches. HSE06 and PBEsol take part of their force constants from r²SCAN, so the three aren't independent. Scattering by free carriers is left out, and for dopants that give them the measured added resistivity is typically four times r²SCAN's. For other impurities r²SCAN's is typically off by a factor of 1.6, either way. Both missed our pass mark of 1.5. Defects nearly always lower the conductivity, so the tally of signs says little here."], "members": [{"member": "N", "r²SCAN": 2.44, "HSE06": 2.52}, {"member": "O", "note": "It's rough in r²SCAN and HSE06, for a reason that its own record gives.", "r²SCAN": 2.3, "HSE06": 2.21}, {"member": "Fe", "note": "It's rough in PBEsol, for a reason that its own record gives.", "r²SCAN": 3.76, "HSE06": 3.66, "PBEsol": 3.58}, {"member": "Ni", "r²SCAN": 2.58, "HSE06": 2.53, "PBEsol": 2.88}], "agreement": {"all methods": {"on_each_member's_sign": {"agree": 4, "disagree": 0}, "on_each_pair's_order": {"agree": 6, "disagree": 0}}, "HSE06 against r²SCAN": {"on_each_member's_sign": {"agree": 4, "disagree": 0}, "on_each_pair's_order": {"agree": 6, "disagree": 0}, "mean_difference": -0.04, "mean_absolute_difference_as_percent_of_the_mean_size": 2.9, "mean_absolute_difference_in_changes_between_members_as_percent_of_their_mean_size": 12.8}, "PBEsol against r²SCAN": {"on_each_member's_sign": {"agree": 2, "disagree": 0}, "on_each_pair's_order": {"agree": 1, "disagree": 0}, "mean_difference": 0.06, "mean_absolute_difference_as_percent_of_the_mean_size": 7.6, "mean_absolute_difference_in_changes_between_members_as_percent_of_their_mean_size": 40.7}}}, {"quantity": "the fall in the conductivity, as a mean over directions, at 300 K with 1e20 defects per cm³, in per cent", "methods_and_checks": ["Each value is from VASP's force constants in that method, our T-matrix for one defect, and phono3py's Boltzmann equation, with our own sum over the three lowest branches. HSE06 and PBEsol take part of their force constants from r²SCAN, so the three aren't independent. Scattering by free carriers is left out, and for dopants that give them the measured added resistivity is typically four times r²SCAN's. For other impurities r²SCAN's is typically off by a factor of 1.6, either way. Both missed our pass mark of 1.5. Defects nearly always lower the conductivity, so the tally of signs says little here."], "members": [{"member": "N", "r²SCAN": 53.8, "HSE06": 56.6}, {"member": "O", "note": "It's rough in r²SCAN and HSE06, for a reason that its own record gives.", "r²SCAN": 52.3, "HSE06": 53.3}, {"member": "Fe", "note": "It's rough in PBEsol, for a reason that its own record gives.", "r²SCAN": 64.2, "HSE06": 65.4, "PBEsol": 62.4}, {"member": "Ni", "r²SCAN": 55.1, "HSE06": 56.7, "PBEsol": 57.1}], "agreement": {"margin": 1.0, "all methods": {"on_each_member's_sign": {"agree": 4, "disagree": 0}, "on_each_pair's_order": {"agree": 5, "disagree": 0, "too_close_to_tell": 1}}, "HSE06 against r²SCAN": {"on_each_member's_sign": {"agree": 4, "disagree": 0}, "on_each_pair's_order": {"agree": 5, "disagree": 0, "too_close_to_tell": 1}, "mean_difference": 1.65, "mean_absolute_difference_as_percent_of_the_mean_size": 2.9, "mean_absolute_difference_in_changes_between_members_as_percent_of_their_mean_size": 15.7}, "PBEsol against r²SCAN": {"on_each_member's_sign": {"agree": 2, "disagree": 0}, "on_each_pair's_order": {"agree": 1, "disagree": 0}, "mean_difference": 0.1, "mean_absolute_difference_as_percent_of_the_mean_size": 3.2, "mean_absolute_difference_in_changes_between_members_as_percent_of_their_mean_size": 41.8}}}]}